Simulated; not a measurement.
{"formula": "BaPtP", "space_group": "P-6m2", "property": "orbital make-up of the electronic states", "method": {"name": "r²SCAN, with Löwdin's projections of the states", "program": "our DFT code", "known_error": "In our tests on 61 crystals, our DFT code and VASP agreed within 0.05 eV on a centre and 1 point on a share nine times in ten, but another choice of orbitals often changes a share by 10 to 60% of itself, and typically moves a centre by 0.1 eV, or by 0.3 for an early metal's d and 0.7 for a metal's p."}, "notes": ["Our DFT code projects the states on free atoms' orbitals, made orthogonal by Löwdin's method, and our own script averages over energy, so counts and shares are approximate.", "A shell's centre is the mean energy of the middle 80% of its filled states, over all its element's atoms, and its marks are the means around their 10% and 90% points. Its count includes its share of the bonds, so a formally empty shell has one too.", "Energies are from the Fermi level, and states are counted down to −12 eV, or −17 for Ba 5p and P 3p. A shell may have gaps between its marks, so its centre is a mean and needn't be a level. Weight in a distant band can pull a mark far out, and the centre too.", "Densities of states are of both spins, and are converged to about 5%, except beside narrow peaks and in dips. Those at the Fermi level are averaged over about 0.1 eV, so beside a steep edge they take in its tail.", "The rest of the states lies in shells that aren't named, such as most elements' outer s, or in no orbital, as between the atoms. Most metals' empty p shells aren't projected on, so their neighbours' counts and shares take in part of that weight.", "The empty d shell of Ba is projected on for the shares, and not for the counts.", "The d shell of Ba is wide enough to take in part of the neighbours' states, so its weight at the Fermi level can be too high.", "These states are calculated without spin–orbit coupling, which would split Ba 5p and Pt 5d."], "values": {"filled_shells": {"Ba 5p": {"electrons_per_atom": 6.0, "centre_eV": -13.27, "lower_mark_eV": -13.7, "upper_mark_eV": -12.3}, "Pt 5d": {"electrons_per_atom": 9.1, "centre_eV": -3.19, "lower_mark_eV": -5.0, "upper_mark_eV": -1.2}, "P 3p": {"electrons_per_atom": 4.1, "centre_eV": -3.14, "lower_mark_eV": -5.5, "upper_mark_eV": -0.3}}, "states_at_the_fermi_level_per_eV_per_atom": 0.45, "mean_states_per_eV_per_atom_in_ranges_from_the_fermi_level": {"−1.5 to 0 eV": 0.69, "−0.3 to 0 eV": 0.87, "0 to 0.3 eV": 0.32, "0 to 1.5 eV": 0.35}, "shares_at_the_fermi_level_percent": {"P 3p": 40, "Pt 5d": 34, "Ba 5d": 17, "the rest": 9}, "states_at_the_fermi_level_per_eV_per_atom_of_its_element": {"Ba 5d": 0.23, "Pt 5d": 0.45, "P 3p": 0.54}}, "structure": {"cell": {"a": 4.159, "c": 4.855}, "sites": [["Ba", "1a", 0, 0, 0], ["Pt", "1d", "1/3", "2/3", 0.5], ["P", "1f", "2/3", "1/3", 0.5]], "relaxed_in": "r²SCAN", "starting_structure": "a calculated one from the Alexandria database"}, "ground_state": {"method": "r²SCAN", "program": "our DFT code", "energy_above_hull_meV_per_atom": 73, "magnetic_order": "none"}, "notes_on_the_results": {"notes": ["Within 1.5 eV of the Fermi level the density of states, per eV and atom and averaged over about 0.1 eV, is highest (1.19) at −0.30 eV. It stays above half of that from −0.47 to −0.08 eV. Within 1.5 eV of the Fermi level it is lowest (0.17) at +0.80 eV.", "The remaining notes are on the crystal's structure and ground state.", "The crystal lies 73 meV per atom above another structure of this formula, one from the Materials Project in space group P2_13."]}, "run_times": {"this_property": ["Our DFT code, r²SCAN single point with density of states, 2 runs (3 atoms, 800 k-points, 4,536-point k-mesh for the density of states): 22 to 39 s each on 4 vCPUs (Intel Xeon).", "Of these, the runs added for the analysis of the shells (methods run: r²SCAN) used 2.6 vCPU-minutes.", "Of these, the runs added for the analysis of the Fermi level (methods run: r²SCAN) used 88 vCPU-seconds.", "A calculation may also rest on runs that weren't added for it."]}}